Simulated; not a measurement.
{"formula": "C12H11HgI2N9O", "space_group": "P-1", "property": "relaxed structure and formation energy", "method": {"name": "r²SCAN+rVV10", "program": "dft", "known_error": "On molecular and organic crystals with hydrogen in our tests, none with a Hubbard U, it put 14 formation energies 0.1 eV per atom below their measured enthalpies, and made volumes 5% too small, on average. Its competing phases and elements may have used any of our builds. Put on one zero, their energies agreed within 0.13 meV per atom in nine of ten, but about one magnetic run in fifty ended in another state."}, "notes": ["The values with spin–orbit coupling rest on a further run, with no atom moved. All the others leave it out.", "The hull is built from a list of measured and predicted phases of these elements, in the same method. Most of those were relaxed by a learned potential and then loosely by DFT, which in a few left the potential's cell as it was.", "The formation energy leaves out zero-point energy, which matters with so much hydrogen.", "The cohesive energy is relative to free atoms, and not to free molecules.", "An organic compound can lie far above the hull and still keep, since its bonds change only over high barriers.", "The groups are judged by their atoms' distances, and leave out bonds to metals.", "A label such as C1 counts that element's sites, in the structure's order.", "Our list of phases has no other structure of this formula, so none was compared.", "In a crystal of molecules, the gap in r²SCAN+rVV10 was typically 35 to 45% narrower than by G₀W₀ in our tests.", "With spin–orbit coupling a gap in r²SCAN+rVV10 is usually too narrow, so it needn't be nearer the real one than the gap without."], "caution": "Some of these results are doubtful; see the notes after them.", "values": {"formation_energy_eV_per_atom": -0.034, "energy_above_hull_meV_per_atom": 252, "cohesive_energy_eV_per_atom": 4.7, "band_gap_eV": 2.88, "gap_is_direct": false, "least_direct_gap_eV": 2.9, "density_g_per_cm3": 2.78, "volume_Å3_per_atom": 12.45, "magnetic_order": "none", "formation_energy_with_spin_orbit_eV_per_atom": -0.032, "band_gap_with_spin_orbit_eV": 2.68, "least_direct_gap_with_spin_orbit_eV": 2.69, "covalent_groups_of_non_metals_per_formula_unit": {"C12H9N9": 1, "H2O": 1}, "dimensions_of_bonding": 0, "is_polar": false, "nearest_neighbours_Å": {"O–H": 0.97, "C–H": 1.08, "C–N": 1.32, "N–N": 1.36, "Hg–N": 2.63, "Hg–I": 2.66}, "neighbours": {"Hg": "3 N (1 at 2.63, 1 at 2.67 and 1 at 2.71 Å) and 2 I at 2.66 and 2.67 Å", "C1, C7 and C11": "3 N at 1.32 to 1.39 Å", "C2, C3, C4, C9, C10 and C12": "1 H at 1.08 Å, 1 C at 1.37 to 1.42 Å and 1 N at 1.32 to 1.37 Å (C–C–N 106 to 112°)", "C5, C6 and C8": "1 H at 1.08 Å and 2 C at 1.37 to 1.42 Å (C–C–C 105°)", "O": "2 H at 0.97 and 0.98 Å (102° apart)", "N1, N5 and N8": "1 N at 1.36 Å and 2 C at 1.37 to 1.39 Å", "N2 and N9": "1 C at 1.32 Å, 1 N at 1.36 Å (C–N–N 105°) and 1 Hg at 2.67 to 2.71 Å", "N3 and N6": "2 C at 1.32 to 1.33 Å (113° apart)", "N4": "2 C at 1.33 Å (113° apart) and 1 Hg at 2.63 Å", "N7": "1 C at 1.32 Å and 1 N at 1.36 Å (C–N–N 105°)", "H1, H2, H3, H5, H6, H7, H8, H10 and H11": "1 C at 1.08 Å", "H4": "1 O at 0.97 Å, facing 1 I at 2.72 Å (O–H···I 174°)", "H9": "1 O at 0.98 Å, facing 1 N at 1.94 Å (O–H···N 160°)", "I1 and I2": "1 Hg at 2.66 to 2.67 Å"}, "lowest_mixture_of_other_formulas": [{"formula": "NH4I", "space_group": "P4/nmm", "share_of_atoms": 0.333, "formation_energy_eV_per_atom": -0.499, "structure_is_from": "the Materials Project"}, {"formula": "C", "share_of_atoms": 0.319}, {"formula": "N2", "space_group": "P4_2/mnm", "share_of_atoms": 0.167, "formation_energy_eV_per_atom": -0.047, "structure_is_from": "the Materials Project"}, {"formula": "NH4CH2O2N", "space_group": "Ibam", "share_of_atoms": 0.153, "formation_energy_eV_per_atom": -0.731, "structure_is_from": "the Materials Project"}, {"formula": "Hg", "share_of_atoms": 0.028}], "energy_above_that_mixture_meV_per_atom": 252}, "structure": {"cell": {"a": 7.768, "b": 10.338, "c": 11.653, "alpha": 75.25, "beta": 89.63, "gamma": 82.36}, "sites": [["Hg", "2i", 0.2323, 0.4675, 0.1663], ["C", "2i", 0.1188, 0.3153, 0.4587], ["C", "2i", 0.1481, 0.0894, 0.8057], ["C", "2i", 0.1869, 0.5908, 0.5275], ["C", "2i", 0.2075, 0.4609, 0.7112], ["C", "2i", 0.2012, 0.8134, 0.6974], ["C", "2i", 0.2175, 0.0042, 0.9094], ["C", "2i", 0.2704, 0.1715, 0.6089], ["C", "2i", 0.3016, 0.5, 0.6065], ["C", "2i", 0.3025, 0.8419, 0.6004], ["C", "2i", 0.3098, 0.7209, 0.787], ["C", "2i", 0.3945, 0.2382, 0.436], ["C", "2i", 0.3937, 0.9673, 0.8857], ["O", "2i", 0.2457, 0.0375, 0.3336], ["N", "2i", 0.0339, 0.6018, 0.5855], ["N", "2i", 0.0461, 0.5222, 0.6985], ["N", "2i", 0.1163, 0.241, 0.5693], ["N", "2i", 0.2524, 0.3198, 0.3866], ["N", "2i", 0.2805, 0.1002, 0.7269], ["N", "2i", 0.4143, 0.1646, 0.5475], ["N", "2i", 0.4319, 0.0251, 0.7758], ["N", "2i", 0.4625, 0.7681, 0.6342], ["N", "2i", 0.4673, 0.6932, 0.7488], ["H", "2i", 0.0196, 0.1426, 0.7797], ["H", "2i", 0.0677, 0.8547, 0.7035], ["H", "2i", 0.1527, 0.9711, 0.9915], ["H", "2i", 0.2091, 0.106, 0.2614], ["H", "2i", 0.1977, 0.6478, 0.4368], ["H", "2i", 0.252, 0.3916, 0.795], ["H", "2i", 0.2772, 0.9065, 0.5117], ["H", "2i", 0.2784, 0.6741, 0.8772], ["H", "2i", 0.359, 0.9977, 0.3125], ["H", "2i", 0.4359, 0.4659, 0.5938], ["H", "2i", 0.4929, 0.8994, 0.9439], ["I", "2i", 0.1407, 0.2942, 0.0504], ["I", "2i", 0.3297, 0.7002, 0.1819]], "relaxed_in": "r²SCAN+rVV10", "before_relaxation": {"source": "a measured one from the Crystallography Open Database", "space_group": "P-1", "cell": {"a": 7.876, "b": 10.659, "c": 11.852, "alpha": 74.14, "beta": 88.58, "gamma": 81.31}, "sites": [["Hg", "2i", 0.2321, 0.4629, 0.1659], ["C", "2i", 0.1245, 0.3133, 0.4612], ["C", "2i", 0.1517, 0.0949, 0.8048], ["C", "2i", 0.1854, 0.5899, 0.5278], ["C", "2i", 0.2062, 0.4666, 0.7109], ["C", "2i", 0.2078, 0.8112, 0.7007], ["C", "2i", 0.2215, 0.0109, 0.9041], ["C", "2i", 0.2742, 0.1751, 0.6078], ["C", "2i", 0.2965, 0.5034, 0.6048], ["C", "2i", 0.3029, 0.8396, 0.6039], ["C", "2i", 0.3159, 0.7193, 0.7891], ["C", "2i", 0.3946, 0.2392, 0.4358], ["C", "2i", 0.3978, 0.9712, 0.8829], ["O", "2i", 0.2387, 0.0287, 0.3353], ["N", "2i", 0.0292, 0.6055, 0.5835], ["N", "2i", 0.0442, 0.5274, 0.6971], ["N", "2i", 0.12, 0.2442, 0.5696], ["N", "2i", 0.2533, 0.319, 0.3853], ["N", "2i", 0.2827, 0.1036, 0.7247], ["N", "2i", 0.4179, 0.1671, 0.5455], ["N", "2i", 0.4311, 0.0279, 0.7715], ["N", "2i", 0.4637, 0.7674, 0.6352], ["N", "2i", 0.4673, 0.6933, 0.7483], ["H", "2i", 0.0392, 0.1381, 0.7925], ["H", "2i", 0.0935, 0.8452, 0.7083], ["H", "2i", 0.165, 0.9834, 0.9744], ["H", "2i", 0.199, 0.092, 0.268], ["H", "2i", 0.2085, 0.6323, 0.4507], ["H", "2i", 0.2533, 0.4083, 0.7802], ["H", "2i", 0.2677, 0.8961, 0.5309], ["H", "2i", 0.2828, 0.6829, 0.8655], ["H", "2i", 0.321, 0.981, 0.311], ["H", "2i", 0.4103, 0.4733, 0.5915], ["H", "2i", 0.4766, 0.9149, 0.9379], ["I", "2i", 0.1475, 0.3015, 0.0515], ["I", "2i", 0.3237, 0.6869, 0.1765]]}}, "measured": ["Measured at 298 K: a = 7.876 Å, b = 10.659 Å, c = 11.852 Å, α = 74.14°, β = 88.58° and γ = 81.31° (Zhou et al., Crystal Growth & Design, 2010; COD 4502609). The relaxed volume is 5.2% smaller. In the measured cell, the relaxed fractional coordinates put every atom but H within 0.19 Å of its measured place, and every H within 0.38 Å. A measured place of H is often rough, above all where it was found with X-rays, which hardly see H and put it too near the atom that it is bonded to."], "notes_on_the_results": {"notes": ["DFT reaches this structure both by itself and after a learned potential has taken the relaxation's first steps. No distortion of lower symmetry was looked for, except any that an order of spins or orbitals brings, so the crystal may be unstable against one.", "Its volume ends 5% smaller than in the measured structure from which it began. The calculation leaves out thermal and zero-point expansion.", "The strongest bonds, judged by their lengths, form separate HgC₁₂N₉H₉I₂ and H₂O groups, and the shortest contact between those is N–H at 1.94 Å. Between atoms other than H it is O–N at 2.87 Å.", "The formation energy is relative to solid Hg, graphite, O₂ molecules, N₂ molecules, H₂ molecules and solid I₂.", "No moments survive from a start with parallel spins.", "The band gap is indirect, from a point near k = (−0.17, 0.25, 0.5) to the zone-boundary point k = (0, 0.5, 0). The least direct gap lies at a point near k = (0.08, −0.34, 0.22). Here k is in the reciprocal axes of the conventional cell.", "Its band edges weren't searched for again with spin–orbit coupling, so its gap with that may be too wide."]}, "run_times": {"relaxation_and_ground_state": ["The learned potential PET-MAD, first guess at the structure, which DFT may not use (72 atoms): 64 s on 4 vCPUs (AMD EPYC).", "r²SCAN+rVV10 single point, 3 runs (72 atoms): from 12 s (8 k-points) to 25 s (12 k-points, spin-polarised) on 16 vCPUs (Intel Xeon), summing to 61 s.", "r²SCAN+rVV10 relaxation, 5 runs (72 atoms): from 20 s (12 k-points, 2 steps) to 58 s (54 k-points, 2 steps) on 16 vCPUs, summing to 3.4 min.", "r²SCAN+rVV10 single point with band energies, 2 runs (72 atoms, 12 k-points): 32 s (bands at 37 k-points) and 60 s (bands at 69 k-points) on 16 vCPUs (Intel Xeon).", "r²SCAN+rVV10+SOC single point with band energies (72 atoms, 8 k-points, bands at 14 k-points): 91 s on 16 vCPUs (Intel Xeon).", "Together these used 2.1 vCPU-hours."]}}